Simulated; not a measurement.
{"material": "amorphous SiO₂/largely crystalline HfO₂ with an oxide layer of 50% Dy and 50% Nb", "family": "dipole layers between amorphous silica and largely crystalline hafnia", "design": {"dopant": "Dy", "codopant": "Nb", "share": 50}, "added_cations_1e14_per_cm2": {"Dy": 3.63, "Nb": 3.63}, "method": "Learned potentials made this structure. NEP89 quenched the two films, and PET-MAD relaxed them, and then, with every mass set to 25 u, melted the middle of the stack at 5000 K, held it at 3200 K for 4.5 ps, cooled it to 1400 K in 9 ps and then to 100 K, and relaxed it. r²SCAN in our DFT code at 500 eV (PAW, Γ point, dipole correction) then relaxed it for up to 12 steps, towards 0.12 eV/Å. Atoms tagged 0 stayed where the potentials put them, and those tagged 2 moved as one body. The undoped stacks' and crystalline oxides' values were calculated beforehand in our DFT code, with the same PAW files. A threshold shift is the vacuum step of a blank, which is the same stack with a layer of HfO₂, less this stack's. The learned potential is poor for open 4f shells, so it melted Y in place of Dy, and only the DFT relaxation tells the two apart. There Dy is trivalent, with its 4f electrons held in the core, so their levels are left out of the gap.", "check_against_measurements": "This method missed its check: for six elements, differences between mean shifts were 0.32 V off, where 0.25 was allowed and predicting no change gives 0.44. That supports a large change's direction, and not its size. The other quantities are unchecked. Measured with Dy alone, in other stacks: about −0.25 V from a 1 nm cap, of which an unknown share reached the interface (Van Elshocht et al., Journal of Vacuum Science and Technology B 27, 209, 2009). No measured shift was compared for Nb.", "limits": "There is no silicon channel, gate metal or fixed charge, and the layer was put at the interface by hand. The potentials have no explicit long-range electrostatics. PET-MAD's energies favour large dipoles more than r²SCAN's do, so it probably exaggerates differences between layers. The slab's free faces can set its gap. The melt's height is fixed by an assumed volume for each oxide, which the added thickness mostly repeats.", "note": "This is one small glass. Its step scatters from glass to glass by 0.6 to 1.2 V, depending on the layer, so only the mean of many is a prediction. A state's shares are as our DFT code divides it among the atoms, and another division would give other shares.", "caution": "Some of these results are doubtful; see the notes after them.", "zero_of_the_shifts": "The blank only adds HfO₂ to HfO₂, which should shift nothing, yet its vacuum step lies 0.26 ± 0.05 V from that of the stack with no layer, for an unknown cause. So the zero of these shifts is unsure by about that much, and those from the blank were mostly more negative than the measured ones.", "threshold_shift_of_all_cells_V": {"mean": -0.308, "standard_error": 0.074, "cells": 126, "mean_from_the_stack_with_no_layer": -0.041}, "r2SCAN": {"vacuum_step_hafnia_less_silica_eV": -0.868, "slab_gap_eV": 3.617, "highest_filled_state_shares": {"Si": 0.0, "O": 0.95, "Hf": 0.05, "Nb": 0.0, "Dy": 0.0}, "lowest_empty_state_shares": {"Si": 0.0, "O": 0.3, "Hf": 0.06, "Nb": 0.62, "Dy": 0.01}, "threshold_shift_V": -0.66, "largest_force_left_eV_per_angstrom": 0.063, "dopants": {"Dy": {"effective_coordination_number": 5.23, "oxygen_bond_angstrom": 2.249, "share_of_its_oxygens_on_Si": 0.3, "share_of_its_oxygens_on_Hf": 0.5}, "Nb": {"effective_coordination_number": 4.34, "oxygen_bond_angstrom": 1.899, "share_of_its_oxygens_on_Si": 0.0, "share_of_its_oxygens_on_Hf": 0.72}}, "Si_O_Si_bridges": 45, "oxygens_on_one_Si": 6, "O_O_bonds": 0}, "structure_from_the_learned_potentials": {"cell_angstrom": [10.5, 10.5, 30.0], "elements": "Si O O O O O O O O O Si O Si O O Si Si Si O O O O Si O O O O O Si O O Si O O O Si Si O O O O O O O O Si O Si O O Si Si Si O Si Si Si Si O O Si O O Si O O O Si O O Si O O O Hf Hf Hf O O Hf Hf O O O O Hf O O O Hf O O Hf O O O Hf O O Hf Hf Hf O Hf O O O O Hf O Hf O O O Hf Hf O O O O Hf O Hf O Hf O O O O Hf O O O O O O O Hf O O O O Hf Hf O Nb O Nb Dy Dy O O O O Dy O O O O O O Nb Dy O O O O Nb", "tags": "101111111000101100001001001001001111110001001000101111111000110011000111211211111111222211121212121221211221222221112122212122121222112111211222111111111111111111111111", "positions_angstrom": [[6.795, 4.309, 11.863], [1.604, 3.578, 8.864], [9.015, 1.713, 9.691], [10.175, 3.734, 10.736], [7.584, 5.686, 12.289], [8.149, 9.786, 10.165], [7.101, 0.307, 12.512], [5.881, 4.642, 10.552], [5.627, 9.429, 10.791], [5.848, 6.997, 9.227], [1.526, 3.075, 7.331], [8.261, 9.441, 5.599], [9.218, 2.489, 11.065], [1.726, 1.472, 7.265], [9.962, 6.783, 12.108], [0.949, 6.841, 11.378], [8.939, 3.014, 6.246], [4.393, 4.19, 7.273], [9.164, 0.213, 7.723], [5.529, 4.785, 6.214], [4.034, 1.004, 10.89], [5.599, 0.946, 6.428], [9.341, 0.075, 6.105], [0.808, 7.836, 10.116], [7.541, 5.536, 7.784], [2.897, 3.779, 6.667], [3.81, 2.376, 13.231], [0.413, 10.182, 5.843], [8.28, 0.438, 9.043], [4.666, 7.012, 13.494], [4.138, 5.215, 8.505], [7.196, 8.347, 6.232], [2.083, 7.246, 12.469], [7.739, 8.247, 12.135], [0.643, 10.395, 10.487], [0.412, 0.243, 12.092], [1.474, 9.244, 9.704], [6.052, 3.866, 13.223], [1.435, 9.415, 8.083], [3.192, 10.084, 6.195], [8.231, 4.339, 5.542], [9.934, 1.553, 12.152], [5.116, 2.912, 7.968], [6.744, 0.899, 8.758], [8.395, 6.746, 9.973], [7.1, 5.345, 6.224], [7.702, 2.66, 7.269], [7.386, 6.855, 8.728], [3.0, 9.208, 10.256], [7.171, 6.848, 5.544], [1.239, 3.905, 10.391], [4.934, 5.78, 9.819], [2.977, 1.7, 11.936], [7.804, 3.088, 11.57], [4.341, 10.086, 10.061], [8.429, 6.875, 11.572], [7.116, 9.634, 11.434], [1.708, 10.411, 6.827], [7.702, 8.119, 7.761], [9.097, 1.572, 5.454], [3.266, 3.79, 14.041], [3.214, 4.918, 12.907], [4.488, 10.1, 8.424], [6.295, 1.896, 7.566], [1.445, 5.449, 10.739], [1.922, 0.672, 12.574], [5.653, 8.899, 6.249], [4.717, 10.113, 6.815], [10.487, 3.394, 6.756], [2.19, 2.92, 11.247], [3.532, 6.467, 12.508], [4.012, 6.424, 10.946], [4.708, 5.981, 24.546], [8.968, 6.103, 20.276], [5.137, 6.056, 19.132], [6.147, 9.484, 23.019], [10.422, 2.458, 19.085], [3.743, 9.42, 20.697], [6.467, 7.745, 19.088], [7.811, 0.724, 20.395], [2.439, 7.775, 20.378], [6.583, 4.283, 18.785], [6.451, 2.543, 20.826], [3.711, 7.795, 15.916], [2.267, 5.983, 24.495], [0.897, 2.483, 23.014], [9.959, 9.483, 24.546], [5.032, 0.734, 22.728], [1.131, 6.02, 20.785], [2.425, 3.991, 16.756], [6.817, 7.776, 14.933], [10.281, 7.733, 22.731], [1.787, 7.774, 16.666], [5.033, 7.732, 22.732], [3.91, 7.738, 18.772], [10.283, 4.234, 22.73], [5.154, 9.369, 19.218], [2.267, 2.483, 24.487], [4.188, 4.305, 15.307], [8.813, 4.232, 24.123], [6.15, 2.483, 23.024], [7.793, 4.178, 20.438], [9.959, 5.982, 24.546], [7.868, 7.821, 20.495], [1.255, 9.443, 20.955], [5.032, 4.232, 22.732], [2.308, 0.731, 22.532], [6.396, 5.855, 20.857], [0.898, 5.984, 23.02], [2.267, 9.487, 24.492], [3.56, 4.23, 24.12], [7.518, 2.486, 24.502], [7.56, 4.228, 22.539], [3.635, 2.222, 16.974], [2.593, 4.24, 20.43], [0.062, 5.929, 18.911], [7.56, 0.738, 22.539], [1.182, 4.158, 18.959], [7.559, 7.733, 22.538], [4.708, 9.482, 24.543], [3.561, 0.731, 24.117], [8.986, 2.446, 20.561], [6.147, 5.982, 23.022], [3.678, 5.984, 20.607], [3.562, 7.731, 24.121], [7.517, 9.486, 24.492], [6.381, 9.548, 20.917], [2.31, 4.234, 22.533], [8.825, 9.502, 20.19], [8.812, 7.732, 24.122], [9.961, 2.481, 24.543], [10.281, 0.732, 22.728], [6.756, 1.763, 15.995], [3.823, 4.462, 18.53], [4.708, 2.48, 24.546], [3.594, 2.465, 20.414], [1.101, 2.447, 20.866], [2.464, 0.583, 20.509], [7.518, 5.984, 24.494], [1.909, 3.525, 14.843], [5.874, 9.585, 17.032], [2.31, 7.732, 22.537], [0.897, 9.483, 23.018], [8.813, 0.732, 24.122], [3.676, 0.39, 18.713], [5.255, 8.721, 15.399], [2.046, 9.903, 16.437], [2.289, 0.918, 17.377], [5.042, 2.514, 18.836], [9.172, 8.547, 14.424], [8.788, 1.215, 18.286], [1.523, 5.758, 16.977], [10.282, 9.608, 12.986], [9.146, 4.16, 18.568], [5.926, 5.614, 14.746], [1.133, 0.733, 18.95], [1.047, 2.419, 17.128], [9.038, 6.589, 17.604], [6.051, 6.007, 17.082], [7.86, 4.742, 15.605], [1.156, 7.686, 18.693], [7.492, 0.473, 17.05], [6.024, 1.59, 13.833], [8.49, 10.006, 15.907], [5.005, 10.23, 14.419], [6.395, 0.628, 18.882], [0.316, 7.844, 15.483], [7.797, 5.245, 17.32]]}, "structure_after_r2SCAN": {"cell_angstrom": [10.5, 10.5, 30.0], "elements": "Si O O O O O O O O O Si O Si O O Si Si Si O O O O Si O O O O O Si O O Si O O O Si Si O O O O O O O O Si O Si O O Si Si Si O Si Si Si Si O O Si O O Si O O O Si O O Si O O O Hf Hf Hf O O Hf Hf O O O O Hf O O O Hf O O Hf O O O Hf O O Hf Hf Hf O Hf O O O O Hf O Hf O O O Hf Hf O O O O Hf O Hf O Hf O O O O Hf O O O O O O O Hf O O O O Hf Hf O Nb O Nb Dy Dy O O O O Dy O O O O O O Nb Dy O O O O Nb", "tags": "101111111000101100001001001001001111110001001000101111111000110011000111211211111111222211121212121221211221222221112122212122121222112111211222111111111111111111111111", "positions_angstrom": [[6.777, 4.252, 11.791], [1.604, 3.578, 8.864], [9.047, 1.69, 9.677], [10.163, 3.725, 10.728], [7.557, 5.628, 12.245], [8.146, 9.745, 10.114], [7.138, 0.288, 12.424], [5.85, 4.637, 10.51], [5.61, 9.394, 10.771], [5.848, 6.997, 9.227], [1.526, 3.075, 7.331], [8.261, 9.441, 5.599], [9.226, 2.466, 11.051], [1.726, 1.472, 7.265], [9.931, 6.747, 12.111], [0.921, 6.833, 11.376], [8.939, 3.014, 6.246], [4.393, 4.19, 7.273], [9.164, 0.213, 7.723], [5.529, 4.785, 6.214], [4.007, 0.983, 10.842], [5.599, 0.946, 6.428], [9.341, 0.075, 6.105], [0.773, 7.846, 10.131], [7.541, 5.536, 7.784], [2.897, 3.779, 6.667], [3.798, 2.337, 13.144], [0.413, 10.182, 5.843], [8.28, 0.438, 9.043], [4.716, 7.099, 13.323], [4.138, 5.215, 8.505], [7.196, 8.347, 6.232], [2.067, 7.227, 12.458], [7.71, 8.194, 12.058], [0.644, 10.421, 10.442], [0.395, 0.216, 12.055], [1.461, 9.238, 9.697], [6.01, 3.775, 13.111], [1.435, 9.415, 8.083], [3.192, 10.084, 6.195], [8.231, 4.339, 5.542], [9.929, 1.532, 12.149], [5.116, 2.912, 7.968], [6.744, 0.899, 8.758], [8.418, 6.695, 9.942], [7.1, 5.345, 6.224], [7.702, 2.66, 7.269], [7.386, 6.855, 8.728], [2.985, 9.179, 10.25], [7.171, 6.848, 5.544], [1.222, 3.902, 10.384], [4.926, 5.788, 9.794], [2.944, 1.661, 11.886], [7.788, 3.053, 11.476], [4.326, 10.054, 10.05], [8.404, 6.819, 11.538], [7.114, 9.596, 11.379], [1.708, 10.411, 6.827], [7.702, 8.119, 7.761], [9.097, 1.572, 5.454], [3.267, 3.764, 13.897], [3.352, 4.938, 12.81], [4.488, 10.1, 8.424], [6.295, 1.896, 7.566], [1.42, 5.447, 10.73], [1.905, 0.634, 12.548], [5.653, 8.899, 6.249], [4.717, 10.113, 6.815], [10.487, 3.394, 6.756], [2.165, 2.909, 11.235], [3.539, 6.505, 12.414], [3.96, 6.476, 10.849], [4.713, 5.705, 24.201], [8.956, 5.832, 19.9], [5.162, 5.792, 18.819], [6.152, 9.208, 22.675], [10.433, 2.166, 18.756], [3.757, 9.157, 20.353], [6.467, 7.488, 18.748], [7.829, 0.457, 20.076], [2.455, 7.514, 20.055], [6.612, 3.995, 18.463], [6.46, 2.27, 20.485], [3.807, 7.512, 15.689], [2.272, 5.707, 24.15], [0.902, 2.207, 22.669], [9.964, 9.206, 24.201], [5.037, 0.458, 22.383], [1.137, 5.727, 20.431], [2.378, 3.766, 16.563], [6.85, 7.627, 14.705], [10.286, 7.457, 22.387], [1.874, 7.547, 16.426], [5.038, 7.456, 22.388], [3.9, 7.461, 18.445], [10.288, 3.958, 22.385], [5.161, 9.103, 18.872], [2.272, 2.207, 24.143], [4.172, 4.19, 15.191], [8.818, 3.955, 23.778], [6.155, 2.206, 22.68], [7.818, 3.9, 20.111], [9.964, 5.706, 24.201], [7.868, 7.555, 20.154], [1.268, 9.179, 20.612], [5.038, 3.955, 22.387], [2.313, 0.454, 22.188], [6.405, 5.589, 20.522], [0.903, 5.708, 22.675], [2.272, 9.21, 24.148], [3.566, 3.954, 23.775], [7.523, 2.209, 24.157], [7.566, 3.952, 22.194], [3.617, 1.988, 16.633], [2.615, 3.972, 20.099], [0.111, 5.673, 18.556], [7.565, 0.462, 22.194], [1.229, 3.865, 18.593], [7.564, 7.456, 22.193], [4.713, 9.206, 24.199], [3.566, 0.455, 23.773], [9.007, 2.193, 20.253], [6.152, 5.705, 22.677], [3.693, 5.714, 20.294], [3.567, 7.455, 23.776], [7.522, 9.21, 24.148], [6.39, 9.269, 20.577], [2.316, 3.958, 22.189], [8.834, 9.229, 19.866], [8.817, 7.456, 23.777], [9.966, 2.205, 24.198], [10.286, 0.456, 22.383], [6.738, 1.569, 15.812], [3.843, 4.202, 18.225], [4.713, 2.204, 24.202], [3.607, 2.195, 20.058], [1.114, 2.177, 20.52], [2.477, 0.312, 20.16], [7.523, 5.708, 24.15], [1.858, 3.53, 14.6], [5.886, 9.36, 16.7], [2.315, 7.456, 22.193], [0.902, 9.207, 22.673], [8.818, 0.456, 23.778], [3.688, 0.132, 18.358], [5.234, 8.531, 15.018], [2.13, 9.64, 16.086], [2.298, 0.669, 17.018], [5.066, 2.244, 18.492], [9.226, 8.319, 14.259], [8.783, 0.934, 18.036], [1.508, 5.552, 16.748], [10.275, 9.524, 12.871], [9.188, 3.872, 18.216], [5.91, 5.495, 14.596], [1.154, 0.463, 18.597], [1.021, 2.142, 16.778], [9.084, 6.323, 17.244], [6.114, 5.752, 16.819], [7.855, 4.504, 15.283], [1.154, 7.462, 18.405], [7.478, 0.212, 16.785], [5.97, 1.506, 13.718], [8.547, 9.81, 15.659], [4.95, 10.11, 14.144], [6.394, 0.359, 18.587], [0.418, 7.619, 15.235], [7.861, 4.955, 17.013]]}, "notes_on_the_results": {"known_limit": "Where our DFT code holds a lanthanide's 4f shell in the core, it uses pslibrary's PAW files with an added f projector. That projector was set by agreement with VASP, so a repeat in VASP isn't wholly independent. "}, "run_times": ["melt and quench of 2 cells with the learned potential PET-MAD, 64 runs (168 atoms): 1,987 to 5,715 s each on 4 vCPUs (AMD EPYC, Intel Xeon).", "r²SCAN relaxation in our DFT code, 127 runs (168 atoms): 121 to 622 s each on 16 vCPUs (AMD EPYC, Intel Xeon).", "HSE06 single point in our DFT code, 4 runs (168 atoms): 424 to 1,151 s each on 16 vCPUs (AMD EPYC, Intel Xeon)."]}